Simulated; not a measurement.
{"formula": "GaAl2", "space_group": "Fddd", "property": "plasma frequency and Fermi velocity", "method": {"name": "r²SCAN", "program": "The DFT code and BoltzTraP2 26.3.1", "known_error": "In our tests on 28 metals, its plasma frequencies missed the measured ones by 13% in the median and were mostly too high, most of all in the magnets Fe and FeSn, at 1.7 and 2.6 times the measured."}, "notes": ["BoltzTraP2 interpolated the bands from 6768 irreducible k-points. The sums over the Fermi surface are at 300 K, without spin–orbit coupling. The plasma frequency is Drude's, unscreened. All electrons are taken to have one mean free path λ, which isn't calculated. Correlations that make electrons heavier are left out."], "structure": {"origin_choice": 2, "cell": {"a": 4.919, "b": 8.419, "c": 9.58}, "sites": [["Ga", "8a", 0.125, 0.125, 0.125], ["Al", "16f", 0.125, 0.4573, 0.125]], "relaxed_in": "r²SCAN", "starting_structure": "a calculated one from the Open Quantum Materials Database"}, "values": {"plasma_frequency_eV": 11.04, "rms_fermi_velocity_1e5_m_per_s": 14.7, "resistivity_times_mean_free_path_1e-16_ohm_m2": 6.14, "lowest_plasma_frequency_eV": 10.54, "highest_plasma_frequency_eV": 11.3, "resistivity_times_mean_free_path_along_best_axis_1e-16_ohm_m2": 5.85, "resistivity_times_mean_free_path_along_worst_axis_1e-16_ohm_m2": 6.69}, "ground_state": {"method": "r²SCAN", "program": "dft", "energy_above_hull_meV_per_atom": 92, "magnetic_order": "none"}, "notes_on_the_results": {"notes": ["The plasma frequency is 11.30 eV along a, 11.26 along c and 10.54 along b, with a root mean square of 11.04. On their own k-mesh, these sums have 0.36 states per eV and atom at the Fermi level.", "The resistivity times λ is 5.85 × 10⁻¹⁶ Ω m² along c, 5.96 along a and 6.69 along b, with a harmonic mean of 6.14.", "The remaining notes are on the crystal's structure and ground state.", "Another structure of this formula, one from Alexandria in space group Pnma, lies 22 meV per atom below the crystal."]}, "run_times": {"this_property": ["r²SCAN single point with band energies, 5 runs (6 atoms, 432 k-points): from 13 s (bands at 135 k-points) to 19 s (bands at 320 k-points) on 4 vCPUs (Intel Xeon), summing to 80 s.", "r²SCAN single point with band energies, 6 runs (6 atoms, 432 k-points): from 8 s (bands at 2,256 k-points) to 22 s (bands at 2,385 k-points) on 16 vCPUs, summing to 71 s.", "BoltzTraP2, band interpolation and Boltzmann transport, 4 runs (6 atoms, 7 bands): from 13 s (135 irreducible k-points) to 37 s (2,385 irreducible k-points) on 4 vCPUs (Intel Xeon), summing to 79 s.", "BoltzTraP2, band interpolation and Boltzmann transport (6 atoms, 7 bands, 6,768 irreducible k-points): 2.4 min on 32 vCPUs (Intel Xeon).", "Together these used 1.8 vCPU-hours."]}}